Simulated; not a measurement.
{"series": "GaN with n Ca on cation sites and n Si on cation sites, in a cell of 48 formula units, stress-free", "what_changes": "the number n", "about": "These values are gathered from the members' own records, and the series may have further members that aren't given here. A pair of members is compared in the methods that have both. The methods disagree on it if two put it in opposite orders, each by more than any stated margin, and it's otherwise too close to tell if one is within that margin. Signs are counted likewise. A percentage is null where the mean size is within the margin. Agreement between methods doesn't show that they're right.", "quantities": [{"quantity": "the rock salt phase's energy over the wurtzite phase's, in meV per formula unit", "methods_and_checks": ["DFT, from structures that the learned potential PET-MAD proposed. Each semilocal functional has its own relaxations, and any other method is a single point on those of r²SCAN+rVV10. Rock salt's cations are always quasi-random. The nearest checks against measurements follow, for r²SCAN+rVV10. The dopant's share past which rock salt is lower than wurtzite, against where it first appears in films: 33% off on 4 values (mark 25%). This missed our marks. It's 49% against 35 to 40% in AlScN, 37% against 58% in ZnMgO, and 19% against 30% in AlCrN."], "members": [{"member": "n = 0 (Ga48N48)", "r²SCAN+rVV10": 891.3, "r²SCAN": 947.1, "PBEsol": 860.5, "LDA": 880.6, "HSE06": 955.1, "RPA@r²SCAN": 882.7}, {"member": "n = 2 (Ga44Ca2Si2N48)", "r²SCAN+rVV10": 820.9, "r²SCAN": 875.1, "PBEsol": 777.9, "LDA": 793.1, "HSE06": 883.6}, {"member": "n = 4 (Ga40Ca4Si4N48)", "r²SCAN+rVV10": 711.8, "r²SCAN": 762.0, "PBEsol": 661.2, "LDA": 671.7, "HSE06": 772.0}, {"member": "n = 6 (Ga36Ca6Si6N48)", "note": "No value, as the rock salt phase distorted past our own limit of 0.40 Å rms."}, {"member": "n = 8 (Ga32Ca8Si8N48)", "note": "No value, as the rock salt phase distorted past our own limit of 0.40 Å rms."}, {"member": "n = 12 (Ga24Ca12Si12N48)", "note": "No value, as the rock salt phase distorted past our own limit of 0.40 Å rms."}], "agreement": {"margin": 2.0, "all methods": {"on_each_member's_sign": {"agree": 3, "disagree": 0}, "on_each_pair's_order": {"agree": 3, "disagree": 0}}, "r²SCAN against r²SCAN+rVV10": {"on_each_member's_sign": {"agree": 3, "disagree": 0}, "on_each_pair's_order": {"agree": 3, "disagree": 0}, "mean_difference": 53.4, "mean_absolute_difference_as_percent_of_the_mean_size": 6.6, "mean_absolute_difference_in_changes_between_members_as_percent_of_their_mean_size": 3.1}, "PBEsol against r²SCAN+rVV10": {"on_each_member's_sign": {"agree": 3, "disagree": 0}, "on_each_pair's_order": {"agree": 3, "disagree": 0}, "mean_difference": -41.5, "mean_absolute_difference_as_percent_of_the_mean_size": 5.1, "mean_absolute_difference_in_changes_between_members_as_percent_of_their_mean_size": 11.0}, "LDA against r²SCAN+rVV10": {"on_each_member's_sign": {"agree": 3, "disagree": 0}, "on_each_pair's_order": {"agree": 3, "disagree": 0}, "mean_difference": -26.2, "mean_absolute_difference_as_percent_of_the_mean_size": 3.2, "mean_absolute_difference_in_changes_between_members_as_percent_of_their_mean_size": 16.4}, "HSE06 against r²SCAN+rVV10": {"on_each_member's_sign": {"agree": 3, "disagree": 0}, "on_each_pair's_order": {"agree": 3, "disagree": 0}, "mean_difference": 62.2, "mean_absolute_difference_as_percent_of_the_mean_size": 7.7, "mean_absolute_difference_in_changes_between_members_as_percent_of_their_mean_size": 2.0}}}, {"quantity": "the wurtzite phase's gap, in eV", "methods_and_checks": ["DFT, from structures that the learned potential PET-MAD proposed. Each semilocal functional has its own relaxations, and any other method is a single point on those of r²SCAN+rVV10. The gap counts a defect's level. The nearest checks against measurements follow. The HSE06 gap, against AlScN, AlBN, AlYN and ZnMgO films: 12% off on 13 values (mark 10%); the changes are 39% off; 7 of 8 go the right way. This missed our marks."], "members": [{"member": "n = 0 (Ga48N48)", "r²SCAN+rVV10": 2.37, "r²SCAN": 2.36, "PBEsol": 1.89, "LDA": 2.13, "HSE06": 3.26, "G₀W₀@r²SCAN": 3.6}, {"member": "n = 2 (Ga44Ca2Si2N48)", "r²SCAN+rVV10": 2.29, "r²SCAN": 2.29, "PBEsol": 1.82, "LDA": 2.05, "HSE06": 3.22}, {"member": "n = 4 (Ga40Ca4Si4N48)", "r²SCAN+rVV10": 2.02, "r²SCAN": 2.02, "PBEsol": 1.56, "LDA": 1.78, "HSE06": 2.94}, {"member": "n = 6 (Ga36Ca6Si6N48)", "r²SCAN+rVV10": 1.71, "r²SCAN": 1.7, "PBEsol": 1.3, "LDA": 1.52, "HSE06": 2.6}, {"member": "n = 8 (Ga32Ca8Si8N48)", "r²SCAN+rVV10": 1.79, "r²SCAN": 1.78, "PBEsol": 1.37, "LDA": 1.58, "HSE06": 2.65}, {"member": "n = 12 (Ga24Ca12Si12N48)", "r²SCAN+rVV10": 1.79, "r²SCAN": 1.79, "PBEsol": 1.37, "LDA": 1.55, "HSE06": 2.65}], "agreement": {"margin": 0.03, "all methods": {"on_each_member's_sign": {"agree": 6, "disagree": 0}, "on_each_pair's_order": {"agree": 13, "disagree": 0, "too_close_to_tell": 2}}, "r²SCAN against r²SCAN+rVV10": {"on_each_member's_sign": {"agree": 6, "disagree": 0}, "on_each_pair's_order": {"agree": 14, "disagree": 0, "too_close_to_tell": 1}, "mean_difference": -0.005, "mean_absolute_difference_as_percent_of_the_mean_size": 0.3, "mean_absolute_difference_in_changes_between_members_as_percent_of_their_mean_size": 1.8}, "PBEsol against r²SCAN+rVV10": {"on_each_member's_sign": {"agree": 6, "disagree": 0}, "on_each_pair's_order": {"agree": 14, "disagree": 0, "too_close_to_tell": 1}, "mean_difference": -0.443, "mean_absolute_difference_as_percent_of_the_mean_size": 22.2, "mean_absolute_difference_in_changes_between_members_as_percent_of_their_mean_size": 10.7}, "LDA against r²SCAN+rVV10": {"on_each_member's_sign": {"agree": 6, "disagree": 0}, "on_each_pair's_order": {"agree": 13, "disagree": 0, "too_close_to_tell": 2}, "mean_difference": -0.227, "mean_absolute_difference_as_percent_of_the_mean_size": 11.4, "mean_absolute_difference_in_changes_between_members_as_percent_of_their_mean_size": 6.8}, "HSE06 against r²SCAN+rVV10": {"on_each_member's_sign": {"agree": 6, "disagree": 0}, "on_each_pair's_order": {"agree": 14, "disagree": 0, "too_close_to_tell": 1}, "mean_difference": 0.892, "mean_absolute_difference_as_percent_of_the_mean_size": 44.7, "mean_absolute_difference_in_changes_between_members_as_percent_of_their_mean_size": 10.5}}}, {"quantity": "the barrier to uniform reversal by the layered hexagonal structure, in meV per formula unit", "methods_and_checks": ["DFT, from structures that the learned potential PET-MAD proposed. Each semilocal functional has its own relaxations, and any other method is a single point on those of r²SCAN+rVV10. A barrier is its top over the starting state, so it leaves out the larger climb from any lower structure on the way. Barriers have no measured values. The nearest checks against measurements follow, for r²SCAN+rVV10. The steepest slope of a uniform reversal's energy against its polarisation, in stress-free cells, against alloy films' coercive fields: 4.0 times as large on 9 values (mark 50%). This missed our marks. In clamped AlScN it's 6 times. Films switch by nuclei and moving walls. That slope's relative changes, against those of coercive fields: the changes are 39% off; 12 of 14 go the right way. This met our marks."], "members": [{"member": "n = 0 (Ga48N48)", "r²SCAN+rVV10": 490.2, "r²SCAN": 495.4, "PBEsol": 468.1, "LDA": 487.0, "HSE06": 489.7, "RPA@r²SCAN": 488.3}, {"member": "n = 2 (Ga44Ca2Si2N48)", "r²SCAN+rVV10": 471.7, "r²SCAN": 478.7, "PBEsol": 443.9, "LDA": 459.4, "HSE06": 474.8}, {"member": "n = 4 (Ga40Ca4Si4N48)", "r²SCAN+rVV10": 429.0, "r²SCAN": 438.0, "PBEsol": 397.4, "LDA": 409.1, "HSE06": 435.8}, {"member": "n = 6 (Ga36Ca6Si6N48)", "r²SCAN+rVV10": 414.2, "r²SCAN": 421.3, "PBEsol": 379.4, "LDA": 389.4, "HSE06": 420.1}, {"member": "n = 8 (Ga32Ca8Si8N48)", "r²SCAN+rVV10": 415.7, "r²SCAN": 419.4, "PBEsol": 379.3, "LDA": 388.2, "HSE06": 420.6}, {"member": "n = 12 (Ga24Ca12Si12N48)", "r²SCAN+rVV10": 360.1, "r²SCAN": 362.1, "PBEsol": 328.4, "LDA": 334.4, "HSE06": 362.0}], "agreement": {"margin": 2.0, "all methods": {"on_each_member's_sign": {"agree": 6, "disagree": 0}, "on_each_pair's_order": {"agree": 14, "disagree": 0, "too_close_to_tell": 1}}, "r²SCAN against r²SCAN+rVV10": {"on_each_member's_sign": {"agree": 6, "disagree": 0}, "on_each_pair's_order": {"agree": 14, "disagree": 0, "too_close_to_tell": 1}, "mean_difference": 5.67, "mean_absolute_difference_as_percent_of_the_mean_size": 1.3, "mean_absolute_difference_in_changes_between_members_as_percent_of_their_mean_size": 5.6}, "PBEsol against r²SCAN+rVV10": {"on_each_member's_sign": {"agree": 6, "disagree": 0}, "on_each_pair's_order": {"agree": 14, "disagree": 0, "too_close_to_tell": 1}, "mean_difference": -30.7, "mean_absolute_difference_as_percent_of_the_mean_size": 7.1, "mean_absolute_difference_in_changes_between_members_as_percent_of_their_mean_size": 11.1}, "LDA against r²SCAN+rVV10": {"on_each_member's_sign": {"agree": 6, "disagree": 0}, "on_each_pair's_order": {"agree": 14, "disagree": 0, "too_close_to_tell": 1}, "mean_difference": -18.9, "mean_absolute_difference_as_percent_of_the_mean_size": 4.4, "mean_absolute_difference_in_changes_between_members_as_percent_of_their_mean_size": 19.9}, "HSE06 against r²SCAN+rVV10": {"on_each_member's_sign": {"agree": 6, "disagree": 0}, "on_each_pair's_order": {"agree": 14, "disagree": 0, "too_close_to_tell": 1}, "mean_difference": 3.68, "mean_absolute_difference_as_percent_of_the_mean_size": 0.9, "mean_absolute_difference_in_changes_between_members_as_percent_of_their_mean_size": 6.0}}}, {"quantity": "the barrier on the lowest free path found, in meV per formula unit", "methods_and_checks": ["DFT, from structures that the learned potential PET-MAD proposed. Each semilocal functional has its own relaxations, and any other method is a single point on those of r²SCAN+rVV10. A barrier is its top over the starting state, so it leaves out the larger climb from any lower structure on the way. On a free path the rows of atoms needn't reverse in step, so its barrier depends on the cell's size. The main method is r²SCAN+rVV10. The other methods have only the saddle that is highest in the main one. Barriers have no measured values. The nearest checks against measurements follow, for r²SCAN+rVV10. The steepest slope of a uniform reversal's energy against its polarisation, in stress-free cells, against alloy films' coercive fields: 4.0 times as large on 9 values (mark 50%). This missed our marks. In clamped AlScN it's 6 times. Films switch by nuclei and moving walls. That slope's relative changes, against those of coercive fields: the changes are 39% off; 12 of 14 go the right way. This met our marks."], "members": [{"member": "n = 0 (Ga48N48)", "r²SCAN+rVV10": 126.2, "r²SCAN": 120.0, "PBEsol": 118.5, "LDA": 126.6, "HSE06": 116.4}, {"member": "n = 2 (Ga44Ca2Si2N48)", "r²SCAN+rVV10": 112.6, "r²SCAN": 106.5, "PBEsol": 103.7, "LDA": 111.0, "HSE06": 103.0}, {"member": "n = 4 (Ga40Ca4Si4N48)", "r²SCAN+rVV10": 96.3, "r²SCAN": 91.3, "PBEsol": 90.1, "LDA": 96.1, "HSE06": 88.3}, {"member": "n = 6 (Ga36Ca6Si6N48)", "r²SCAN+rVV10": 89.3, "r²SCAN": 85.1, "PBEsol": 83.8, "LDA": 89.3, "HSE06": 83.1}, {"member": "n = 8 (Ga32Ca8Si8N48)", "r²SCAN+rVV10": 87.4, "r²SCAN": 83.9, "PBEsol": 80.9, "LDA": 85.1, "HSE06": 82.6}, {"member": "n = 12 (Ga24Ca12Si12N48)", "r²SCAN+rVV10": 57.9, "r²SCAN": 53.9, "PBEsol": 54.3, "LDA": 58.7, "HSE06": 51.9}], "agreement": {"margin": 2.0, "all methods": {"on_each_member's_sign": {"agree": 6, "disagree": 0}, "on_each_pair's_order": {"agree": 14, "disagree": 0, "too_close_to_tell": 1}}, "r²SCAN against r²SCAN+rVV10": {"on_each_member's_sign": {"agree": 6, "disagree": 0}, "on_each_pair's_order": {"agree": 14, "disagree": 0, "too_close_to_tell": 1}, "mean_difference": -4.83, "mean_absolute_difference_as_percent_of_the_mean_size": 5.1, "mean_absolute_difference_in_changes_between_members_as_percent_of_their_mean_size": 4.9}, "PBEsol against r²SCAN+rVV10": {"on_each_member's_sign": {"agree": 6, "disagree": 0}, "on_each_pair's_order": {"agree": 14, "disagree": 0, "too_close_to_tell": 1}, "mean_difference": -6.4, "mean_absolute_difference_as_percent_of_the_mean_size": 6.7, "mean_absolute_difference_in_changes_between_members_as_percent_of_their_mean_size": 7.9}, "LDA against r²SCAN+rVV10": {"on_each_member's_sign": {"agree": 6, "disagree": 0}, "on_each_pair's_order": {"agree": 14, "disagree": 0, "too_close_to_tell": 1}, "mean_difference": -0.483, "mean_absolute_difference_as_percent_of_the_mean_size": 0.9, "mean_absolute_difference_in_changes_between_members_as_percent_of_their_mean_size": 5.1}, "HSE06 against r²SCAN+rVV10": {"on_each_member's_sign": {"agree": 6, "disagree": 0}, "on_each_pair's_order": {"agree": 14, "disagree": 0, "too_close_to_tell": 1}, "mean_difference": -7.4, "mean_absolute_difference_as_percent_of_the_mean_size": 7.8, "mean_absolute_difference_in_changes_between_members_as_percent_of_their_mean_size": 8.9}}}, {"quantity": "the polarisation that reverses by the layered hexagonal structure, in μC/cm²", "methods_and_checks": ["DFT, from structures that the learned potential PET-MAD proposed. Each semilocal functional has its own relaxations, and any other method is a single point on those of r²SCAN+rVV10. The nearest checks against measurements follow, for r²SCAN+rVV10. The polarisation, against the remanent one of AlScN, AlBN, AlYN, AlGdN, GaScN and ZnMgO films: 7% off on 15 values (mark 10%); the changes are 37% off; 6 of 6 go the right way. This met our marks."], "members": [{"member": "n = 0 (Ga48N48)", "r²SCAN+rVV10": 134.2, "r²SCAN": 133.5, "PBEsol": 133.7, "LDA": 136.6}, {"member": "n = 2 (Ga44Ca2Si2N48)", "r²SCAN+rVV10": 133.1, "r²SCAN": 132.5, "PBEsol": 132.7, "LDA": 135.5}, {"member": "n = 4 (Ga40Ca4Si4N48)", "r²SCAN+rVV10": 132.5, "r²SCAN": 131.8, "PBEsol": 132.1, "LDA": 134.8}, {"member": "n = 6 (Ga36Ca6Si6N48)", "r²SCAN+rVV10": 129.9, "r²SCAN": 129.2, "PBEsol": 129.5, "LDA": 132.1}, {"member": "n = 8 (Ga32Ca8Si8N48)", "r²SCAN+rVV10": 127.5, "r²SCAN": 126.8, "PBEsol": 127.2, "LDA": 129.7}, {"member": "n = 12 (Ga24Ca12Si12N48)", "r²SCAN+rVV10": 121.0, "r²SCAN": 119.9, "PBEsol": 121.0, "LDA": 123.4}], "agreement": {"margin": 0.3, "all methods": {"on_each_member's_sign": {"agree": 6, "disagree": 0}, "on_each_pair's_order": {"agree": 15, "disagree": 0}}, "r²SCAN against r²SCAN+rVV10": {"on_each_member's_sign": {"agree": 6, "disagree": 0}, "on_each_pair's_order": {"agree": 15, "disagree": 0}, "mean_difference": -0.75, "mean_absolute_difference_as_percent_of_the_mean_size": 0.6, "mean_absolute_difference_in_changes_between_members_as_percent_of_their_mean_size": 2.9}, "PBEsol against r²SCAN+rVV10": {"on_each_member's_sign": {"agree": 6, "disagree": 0}, "on_each_pair's_order": {"agree": 15, "disagree": 0}, "mean_difference": -0.333, "mean_absolute_difference_as_percent_of_the_mean_size": 0.3, "mean_absolute_difference_in_changes_between_members_as_percent_of_their_mean_size": 3.3}, "LDA against r²SCAN+rVV10": {"on_each_member's_sign": {"agree": 6, "disagree": 0}, "on_each_pair's_order": {"agree": 15, "disagree": 0}, "mean_difference": 2.32, "mean_absolute_difference_as_percent_of_the_mean_size": 1.8, "mean_absolute_difference_in_changes_between_members_as_percent_of_their_mean_size": 2.0}}}]}